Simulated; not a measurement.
{"formula": "Ca4Al6CrO16", "space_group": "I-4", "property": "Raman spectrum", "method": {"name": "harmonic modes at Γ, from force constants, Born charges and Raman tensors by perturbation theory in r²SCAN, with Placzek's formula for a powder's areas at 532 nm and 300 K, off resonance", "program": "The DFT code, with our own scripts for the modes, their symmetries and their areas", "known_error": "In our tests on 40 insulators, half of 110 measured Raman lines were met within 1.4%, and nine in ten within 7%; the line of largest area was the one that is measured strongest in 8 of 10 crystals (whose spectra we took from memory), and no efficiency was set against a measured one."}, "notes": ["Strongest means of largest area. Widths aren't calculated, and a narrow line may stand taller.", "Only a few kinds of bond are examined in naming a mode's motion, so it may also stretch others.", "Stability away from Γ wasn't calculated.", "The remaining notes are on the crystal's structure and ground state.", "In a chromate or an alkali metal's vanadate, the gap in r²SCAN can be too wide, as four were by 15 to 23% in our tests."], "caution": "Some of these results are doubtful; see the notes after them.", "structure": {"cell": {"a": 9.233, "c": 9.385}, "sites": [["Ca", "8g", 0.2078, 0.2608, 0.0246], ["Al", "2a", 0, 0, 0], ["Al", "2b", 0, 0, 0.5], ["Al", "8g", 0.0142, 0.2482, 0.7449], ["Cr", "2c", 0, 0.5, 0.25], ["O", "8g", -0.0135, 0.6446, 0.1493], ["O", "8g", 0.0229, 0.8419, 0.9042], ["O", "8g", 0.0692, 0.1484, 0.5963], ["O", "8g", 0.1481, 0.6647, 0.7039]], "relaxed_in": "r²SCAN", "starting_structure": "a calculated one from the Materials Project"}, "values": {"lines_allowed_by_symmetry": 58, "strongest_line_cm-1": 923, "strongest_line_percent_of_area": 40, "strongest_line_efficiency_1e-9_per_cm_per_sr": 78, "total_efficiency_1e-9_per_cm_per_sr": 190, "lines": [{"frequency_cm-1": 34, "symmetry": "E", "area_percent_of_strongest": null, "kinetic_energy_and_motion": "O 68%, Ca 22%"}, {"frequency_cm-1": 69, "symmetry": "E", "area_percent_of_strongest": "<1", "kinetic_energy_and_motion": "O 71%"}, {"frequency_cm-1": 76, "symmetry": "A", "area_percent_of_strongest": 2, "kinetic_energy_and_motion": "O 54%, Ca 46%"}, {"frequency_cm-1": 90, "symmetry": "E", "area_percent_of_strongest": 1, "kinetic_energy_and_motion": "O 49%, Ca 28%"}, {"frequency_cm-1": 91, "symmetry": "B", "area_percent_of_strongest": "<1", "kinetic_energy_and_motion": "O 55%, Ca 28%"}, {"frequency_cm-1": 110, "symmetry": "A", "area_percent_of_strongest": "<1", "kinetic_energy_and_motion": "O 56%, Ca 26%, Al 18%"}, {"frequency_cm-1": 113, "symmetry": "B", "area_percent_of_strongest": "<1", "kinetic_energy_and_motion": "O 59%, Cr 16%, Al 16%"}, {"frequency_cm-1": 146, "symmetry": "E", "area_percent_of_strongest": "<1", "kinetic_energy_and_motion": "O 62%, Ca 26%"}, {"frequency_cm-1": 164, "symmetry": "B", "area_percent_of_strongest": 2, "kinetic_energy_and_motion": "Ca 75%, O 19%"}, {"frequency_cm-1": 180, "symmetry": "A", "area_percent_of_strongest": 4, "kinetic_energy_and_motion": "Ca 73%, O 22%"}, {"frequency_cm-1": 183, "symmetry": "A", "area_percent_of_strongest": 1, "kinetic_energy_and_motion": "O 75%, Ca 23%"}, {"frequency_cm-1": 183, "symmetry": "B", "area_percent_of_strongest": "<1", "kinetic_energy_and_motion": "Al 75%, O 25%"}, {"frequency_cm-1": 185, "symmetry": "E", "area_percent_of_strongest": "<1", "kinetic_energy_and_motion": "O 47%, Ca 39%"}, {"frequency_cm-1": 208, "symmetry": "E", "area_percent_of_strongest": 1, "kinetic_energy_and_motion": "O 45%, Ca 40%"}, {"frequency_cm-1": 208, "symmetry": "B", "area_percent_of_strongest": 2, "kinetic_energy_and_motion": "Ca 90%"}, {"frequency_cm-1": 214, "symmetry": "A", "area_percent_of_strongest": "<1", "kinetic_energy_and_motion": "O 59%, Ca 34%"}, {"frequency_cm-1": 233, "symmetry": "A", "area_percent_of_strongest": "<1", "kinetic_energy_and_motion": "O 52%, Ca 44%"}, {"frequency_cm-1": 236, "symmetry": "B", "area_percent_of_strongest": "<1", "kinetic_energy_and_motion": "Ca 49%, O 37%"}, {"frequency_cm-1": 245, "symmetry": "E", "area_percent_of_strongest": "<1", "kinetic_energy_and_motion": "O 43%, Ca 43%"}, {"frequency_cm-1": 277, "symmetry": "B", "area_percent_of_strongest": "<1", "kinetic_energy_and_motion": "O 85%"}, {"frequency_cm-1": 283, "symmetry": "A", "area_percent_of_strongest": "<1", "kinetic_energy_and_motion": "O 59%, Al 24%, Ca 17%"}, {"frequency_cm-1": 287, "symmetry": "E", "area_percent_of_strongest": "<1", "kinetic_energy_and_motion": "O 43%, Ca 32%, Al 25%"}, {"frequency_cm-1": 303, "symmetry": "E", "area_percent_of_strongest": "<1", "kinetic_energy_and_motion": "O 85%"}, {"frequency_cm-1": 307, "symmetry": "A", "area_percent_of_strongest": "<1", "kinetic_energy_and_motion": "O 69%, Ca 16%"}, {"frequency_cm-1": 327, "symmetry": "B", "area_percent_of_strongest": "<1", "kinetic_energy_and_motion": "O 96%"}, {"frequency_cm-1": 346, "symmetry": "A", "area_percent_of_strongest": 20, "kinetic_energy_and_motion": "O 96%"}, {"frequency_cm-1": 380, "symmetry": "B", "area_percent_of_strongest": 16, "kinetic_energy_and_motion": "O 88%"}, {"frequency_cm-1": 389, "symmetry": "E", "area_percent_of_strongest": 1, "kinetic_energy_and_motion": "O 56%, Al 40%"}, {"frequency_cm-1": 390, "symmetry": "B", "area_percent_of_strongest": 2, "kinetic_energy_and_motion": "O 60%, Al 36%"}, {"frequency_cm-1": 393, "symmetry": "A", "area_percent_of_strongest": "<1", "kinetic_energy_and_motion": "O 61%, Al 28%"}, {"frequency_cm-1": 397, "symmetry": "E", "area_percent_of_strongest": 2, "kinetic_energy_and_motion": "O 50%, Al 39%"}, {"frequency_cm-1": 400, "symmetry": "B", "area_percent_of_strongest": 13, "kinetic_energy_and_motion": "O 76%"}, {"frequency_cm-1": 414, "symmetry": "E", "area_percent_of_strongest": 12, "kinetic_energy_and_motion": "O 74%"}, {"frequency_cm-1": 415, "symmetry": "B", "area_percent_of_strongest": 3, "kinetic_energy_and_motion": "O 77%, Al 18%"}, {"frequency_cm-1": 424, "symmetry": "E", "area_percent_of_strongest": 7, "kinetic_energy_and_motion": "O 72%"}, {"frequency_cm-1": 447, "symmetry": "A", "area_percent_of_strongest": 4, "kinetic_energy_and_motion": "O 87%"}, {"frequency_cm-1": 458, "symmetry": "A", "area_percent_of_strongest": "<1", "kinetic_energy_and_motion": "O 87%"}, {"frequency_cm-1": 462, "symmetry": "B", "area_percent_of_strongest": "<1", "kinetic_energy_and_motion": "O 82%"}, {"frequency_cm-1": 499, "symmetry": "A", "area_percent_of_strongest": 2, "kinetic_energy_and_motion": "Al 71%, O 28%"}, {"frequency_cm-1": 510, "symmetry": "B", "area_percent_of_strongest": 1, "kinetic_energy_and_motion": "Al 65%, O 35%"}, {"frequency_cm-1": 521, "symmetry": "E", "area_percent_of_strongest": "<1", "kinetic_energy_and_motion": "Al 53%, O 47%"}, {"frequency_cm-1": 532, "symmetry": "A", "area_percent_of_strongest": "<1", "kinetic_energy_and_motion": "O 53%, Al 47%"}, {"frequency_cm-1": 629, "symmetry": "E", "area_percent_of_strongest": "<1", "kinetic_energy_and_motion": "Al 74%, O 25%; stretches Al–O"}, {"frequency_cm-1": 635, "symmetry": "B", "area_percent_of_strongest": "<1", "kinetic_energy_and_motion": "Al 75%, O 25%; stretches Al–O"}, {"frequency_cm-1": 681, "symmetry": "B", "area_percent_of_strongest": "<1", "kinetic_energy_and_motion": "Al 72%, O 28%; stretches Al–O"}, {"frequency_cm-1": 685, "symmetry": "E", "area_percent_of_strongest": "<1", "kinetic_energy_and_motion": "Al 72%, O 27%; stretches Al–O"}, {"frequency_cm-1": 816, "symmetry": "B", "area_percent_of_strongest": "<1", "kinetic_energy_and_motion": "O 74%, Al 26%; stretches Al–O"}, {"frequency_cm-1": 850, "symmetry": "E", "area_percent_of_strongest": "<1", "kinetic_energy_and_motion": "O 74%, Al 26%; stretches Al–O"}, {"frequency_cm-1": 862, "symmetry": "B", "area_percent_of_strongest": "<1", "kinetic_energy_and_motion": "O 79%, Al 21%; stretches Al–O"}, {"frequency_cm-1": 883, "symmetry": "A", "area_percent_of_strongest": "<1", "kinetic_energy_and_motion": "O 78%, Al 22%; stretches Al–O"}, {"frequency_cm-1": 888, "symmetry": "E", "area_percent_of_strongest": 1, "kinetic_energy_and_motion": "O 75%, Al 25%; stretches Al–O"}, {"frequency_cm-1": 901, "symmetry": "A", "area_percent_of_strongest": "<1", "kinetic_energy_and_motion": "O 81%, Al 19%; stretches Al–O"}, {"frequency_cm-1": 923, "symmetry": "A", "area_percent_of_strongest": 100, "kinetic_energy_and_motion": "O 100%; stretches Cr–O"}, {"frequency_cm-1": 924, "symmetry": "B", "area_percent_of_strongest": 8, "kinetic_energy_and_motion": "O 72%, Cr 24%; stretches Cr–O"}, {"frequency_cm-1": 930, "symmetry": "B", "area_percent_of_strongest": 4, "kinetic_energy_and_motion": "O 80%; stretches Al–O"}, {"frequency_cm-1": 934, "symmetry": "E", "area_percent_of_strongest": 27, "kinetic_energy_and_motion": "O 67%, Cr 32%; stretches Cr–O"}, {"frequency_cm-1": 956, "symmetry": "A", "area_percent_of_strongest": "<1", "kinetic_energy_and_motion": "O 84%, Al 16%; stretches Al–O"}, {"frequency_cm-1": 957, "symmetry": "E", "area_percent_of_strongest": 2, "kinetic_energy_and_motion": "O 77%, Al 21%; stretches Al–O"}], "optical_modes_by_where_symmetry_allows_them": {"Raman": "18A", "Raman and infrared": "20B + 20E"}, "mean_electronic_permittivity": 2.66}, "ground_state": {"method": "r²SCAN", "program": "dft", "energy_above_hull_meV_per_atom": 22, "magnetic_order": "none"}, "notes_on_the_results": {"notes": ["Its lines under 50 cm⁻¹ aren't counted among the strongest, in the shares or in the efficiencies. They lie close to the laser's own line, and their areas go nearly as the inverse square of an unsure frequency. As calculated, and in percent of the strongest line above 50 cm⁻¹, the area is 3 at 34 cm⁻¹.", "In the vibration at 923 cm⁻¹, with the largest move of an atom taken as 0.1 Å, the first-order changes of length include +0.10 Å for Cr–O (1.64 Å long) and −0.07 to 0.00 Å for Ca–O (2.31 to 2.59 Å long, and changing most at 2.31).", "For the three strongest lines above 50 cm⁻¹, the sites with at least 15% of the kinetic energy are: O1 (99%) in the A line at 923 cm⁻¹; O1 (64%) and Cr (32%) in the E line at 934 cm⁻¹; O1 (91%) in the A line at 346 cm⁻¹. An element's sites are numbered in the structure's order.", "With a least direct gap of only 3.00 eV in r²SCAN, the Raman strengths are rough, and in our test a gap of 1.2 eV gave ZnO the wrong strongest line. They grow fast as a gap narrows, so any error in the gap shows in them, and a laser of 2.33 eV that is near the real gap, or above it, gives other strengths, by resonance.", "Polar modes are given at their transverse frequencies, with only the Raman area that is scattered within about 15 cm⁻¹ of those. Their longitudinal and oblique waves scatter at other frequencies, up to 986 cm⁻¹, and are left out of the lines, the total and the shares."]}, "run_times": {"this_property": ["r²SCAN DFPT Γ-point phonons, permittivity and Born charges with their ground state (27 atoms, 3×3×3 k-mesh, further k-points of its own for the field's response): 52 s on 16 vCPUs (AMD EPYC).", "r²SCAN DFPT Raman tensors and χ⁽²⁾ with their ground state (27 atoms, 2×2×2 k-mesh, 3×3×3 k-mesh for the density and further k-points of its own for the field's response): 59 s on 16 vCPUs (Intel Xeon).", "Together these used 30 vCPU-minutes."]}}